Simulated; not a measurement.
{"formula": "Sr3UO6", "space_group": "P2_1/c", "property": "phonon spectrum", "method": {"name": "harmonic phonons by finite displacements in r²SCAN", "program": "The DFT code for the forces and phonopy 4.13 for the interpolation, with our own scripts for the force constants and sums", "known_error": "In our tests of r²SCAN on insulators without moments, the highest optical frequency at Γ, without any longitudinal shift, was typically 1.3% from the measured one (91 crystals) and the entropy at 298 K 1.2% (62), with nine in ten within about 6 and 4%, but one soft polar mode was 30% too low."}, "notes": ["The force constants are from frozen waves at 8 distinct wavevectors, on a superlattice that is at least 12 Å across.", "The LO–TO splitting is from Born charges and ε∞ found by perturbation theory with r²SCAN.", "The sums over the modes are given whether or not the crystal survives to each temperature, and leave out anharmonicity and thermal expansion.", "An instability between the calculated wavevectors could be missed, as could a weak one to a uniform strain.", "The Debye temperature is that of a Debye spectrum with the same mean frequency, and can lie far from the usual one, which rests on the sound waves.", "The dispersion's lines are in the reciprocal axes of the conventional cell, and run from Γ up to the wave that doubles the primitive cell. A point with * is interpolated, which is least sure for the lowest branches, and can make a real mode imaginary. At ζ = 0 the longitudinal modes have their shift for that direction.", "Wavevectors q are in the reciprocal axes of the conventional cell.", "The vibrations are calculated without spin–orbit coupling, which can shift them with such heavy atoms.", "The remaining notes are on the crystal's structure and ground state.", "A real form can lie above another if it is made at high pressure or temperature. DFT can also misrank two forms, as r²SCAN puts rutile above anatase, and hcp Co above bcc.", "Where empty 5f levels set the gap, that in r²SCAN can be far narrower than a hybrid functional's, and we haven't tested it against measurement.", "With spin–orbit coupling a gap in r²SCAN is usually too narrow, so it needn't be nearer the real one than the gap without."], "caution": "Some of these results are doubtful; see the notes after them.", "values": {"has_imaginary_modes": null, "highest_frequency_cm-1": 712, "optical_frequencies_at_gamma_cm-1": [61, 69, 77, 92, 94, 100, 102, 102, 114, 120, 121, 124, 139, 142, 146, 149, 150, 153, 170, 174, 184, 187, 200, 202, 207, 210, 236, 240, 241, 245, 255, 273, 292, 304, 316, 320, 322, 336, 345, 352, 357, 362, 363, 365, 396, 413, 433, 452, 479, 482, 488, 526, 534, 547, 554, 710, 710], "frequencies_at_zone_boundary_cm-1": {"q = (1/2, 0, 0)": [13, 60, 67, 70, 73, 77, 80, 83, 93, 97, 97, 110, 122, 125, 133, 135, 141, 141, 146, 147, 157, 163, 164, 173, 181, 188, 206, 207, 215, 231, 246, 247, 251, 253, 276, 295, 314, 323, 326, 327, 336, 341, 344, 350, 374, 377, 382, 387, 419, 437, 452, 457, 492, 501, 504, 521, 632, 645, 708, 710], "q = (0, 0, 1/2)": [48, 48, 52, 52, 62, 62, 84, 84, 103, 103, 118, 118, 123, 123, 137, 137, 144, 144, 152, 152, 154, 154, 186, 186, 195, 195, 198, 198, 228, 228, 232, 232, 255, 255, 285, 285, 308, 308, 335, 335, 349, 349, 351, 351, 360, 360, 386, 386, 428, 428, 457, 457, 491, 491, 531, 531, 616, 616, 710, 710], "q = (0, 1/2, 1/2)": [48, 48, 61, 61, 74, 74, 82, 82, 98, 98, 106, 106, 129, 129, 139, 139, 142, 142, 156, 156, 157, 157, 172, 172, 182, 182, 208, 208, 219, 219, 236, 236, 269, 269, 284, 284, 320, 320, 326, 326, 341, 341, 348, 348, 369, 369, 382, 382, 425, 425, 455, 455, 489, 489, 525, 525, 636, 636, 708, 708], "q = (1/2, 1/2, 1/2)": [54, 54, 74, 74, 77, 77, 92, 92, 95, 95, 105, 105, 114, 114, 126, 126, 139, 139, 150, 150, 151, 151, 170, 170, 186, 186, 192, 192, 239, 239, 244, 244, 266, 266, 285, 285, 308, 308, 322, 322, 332, 332, 338, 338, 374, 374, 379, 379, 453, 453, 493, 493, 505, 505, 556, 556, 564, 564, 710, 710], "q = (0, 1/2, 0)": [55, 55, 64, 64, 79, 79, 92, 92, 98, 98, 102, 102, 114, 114, 134, 134, 138, 138, 155, 155, 159, 159, 178, 178, 188, 188, 205, 205, 219, 219, 238, 238, 267, 267, 281, 281, 318, 318, 323, 323, 343, 343, 347, 347, 365, 365, 387, 387, 433, 433, 445, 445, 509, 509, 523, 523, 630, 630, 708, 708], "q = (1/2, 0, 1/2)": [57, 57, 64, 64, 74, 74, 82, 82, 98, 98, 101, 101, 122, 122, 128, 128, 141, 141, 145, 145, 167, 167, 175, 175, 179, 179, 207, 207, 228, 228, 237, 237, 258, 258, 280, 280, 320, 320, 325, 325, 335, 335, 350, 350, 377, 377, 381, 381, 431, 431, 457, 457, 502, 502, 512, 512, 634, 634, 709, 709], "q = (1/2, 1/2, 0)": [63, 63, 69, 69, 82, 82, 90, 90, 92, 92, 102, 102, 110, 110, 123, 123, 132, 132, 147, 147, 164, 164, 174, 174, 185, 185, 193, 193, 234, 234, 254, 254, 263, 263, 284, 284, 312, 312, 322, 322, 329, 329, 345, 345, 372, 372, 384, 384, 434, 434, 473, 473, 518, 518, 555, 555, 580, 580, 710, 710]}, "dispersion_cm-1": {"(ζ, 0, 0)": {"ζ = 0": [0, 0, 0, 61, 71, 77, 92, 94, 100, 102, 103, 114, 120, 121, 124, 139, 146, 148, 149, 153, 160, 174, 184, 184, 187, 202, 207, 210, 210, 236, 240, 241, 248, 255, 273, 292, 304, 316, 320, 322, 345, 352, 357, 362, 362, 363, 377, 396, 413, 433, 452, 482, 486, 502, 526, 547, 554, 657, 710, 710], "ζ = 1/4*": [41, 47, 50, 66, 74, 81, 81, 87, 96, 102, 106, 108, 113, 125, 126, 128, 135, 144, 148, 153, 154, 170, 174, 182, 192, 194, 201, 207, 225, 228, 237, 242, 247, 257, 273, 294, 307, 317, 328, 333, 341, 342, 350, 353, 374, 375, 382, 385, 419, 439, 439, 468, 494, 499, 505, 537, 602, 651, 708, 710], "ζ = 1/2": [13, 60, 67, 70, 73, 77, 80, 83, 93, 97, 97, 110, 122, 125, 133, 135, 141, 141, 146, 147, 157, 163, 164, 173, 181, 188, 206, 207, 215, 231, 246, 247, 251, 253, 276, 295, 314, 323, 326, 327, 336, 341, 344, 350, 374, 377, 382, 387, 419, 437, 452, 457, 492, 501, 504, 521, 632, 645, 708, 710]}, "(0, ζ, 0)": {"ζ = 0": [0, 0, 0, 64, 69, 77, 92, 95, 101, 102, 103, 114, 120, 122, 124, 142, 142, 146, 150, 153, 157, 170, 182, 184, 194, 200, 202, 207, 210, 236, 241, 242, 245, 255, 280, 292, 316, 320, 321, 322, 336, 350, 356, 357, 362, 363, 365, 396, 413, 433, 452, 479, 488, 516, 534, 547, 553, 650, 710, 710], "ζ = 1/4*": [32, 38, 64, 67, 74, 77, 88, 93, 96, 97, 102, 108, 113, 119, 128, 139, 140, 145, 153, 155, 159, 166, 169, 186, 188, 194, 205, 208, 211, 232, 240, 245, 253, 257, 282, 288, 315, 320, 322, 325, 338, 347, 349, 352, 359, 372, 372, 393, 419, 434, 442, 473, 498, 509, 516, 543, 592, 646, 709, 709], "ζ = 1/2": [55, 55, 64, 64, 79, 79, 92, 92, 98, 98, 102, 102, 114, 114, 134, 134, 138, 138, 155, 155, 159, 159, 178, 178, 188, 188, 205, 205, 219, 219, 238, 238, 267, 267, 281, 281, 318, 318, 323, 323, 343, 343, 347, 347, 365, 365, 387, 387, 433, 433, 445, 445, 509, 509, 523, 523, 630, 630, 708, 708]}, "(0, 0, ζ)": {"ζ = 0": [0, 0, 0, 61, 77, 82, 92, 94, 100, 102, 103, 120, 121, 123, 124, 139, 144, 146, 149, 153, 170, 174, 175, 184, 187, 202, 206, 207, 210, 237, 240, 241, 247, 255, 273, 292, 304, 316, 322, 331, 345, 348, 352, 357, 362, 363, 368, 396, 413, 433, 452, 482, 486, 526, 528, 547, 554, 635, 710, 710], "ζ = 1/4*": [25, 27, 46, 59, 68, 70, 77, 97, 98, 109, 116, 120, 122, 127, 132, 134, 138, 143, 147, 154, 163, 169, 179, 187, 189, 198, 200, 204, 219, 232, 235, 240, 249, 257, 277, 290, 304, 315, 327, 334, 346, 346, 352, 356, 361, 362, 375, 393, 415, 438, 444, 482, 488, 500, 529, 534, 588, 630, 710, 710], "ζ = 1/2": [48, 48, 52, 52, 62, 62, 84, 84, 103, 103, 118, 118, 123, 123, 137, 137, 144, 144, 152, 152, 154, 154, 186, 186, 195, 195, 198, 198, 228, 228, 232, 232, 255, 255, 285, 285, 308, 308, 335, 335, 349, 349, 351, 351, 360, 360, 386, 386, 428, 428, 457, 457, 491, 491, 531, 531, 616, 616, 710, 710]}}, "density_of_states": {"bin_width_cm-1": 40, "percent_of_modes": [1, 9, 12, 13, 10, 7, 6, 6, 10, 7, 3, 3, 5, 3, 1, 2, 0, 3]}, "mean_frequency_cm-1": 269, "mean_frequency_by_element_cm-1": {"Sr": 137, "U": 168, "O": 352}, "debye_temperature_of_the_mean_frequency_K": 517, "widest_gap_cm-1": 48, "branch_groups": [{"branches": 36, "range_cm-1": [0, 295], "kinetic_energy_percent": {"Sr": 49, "O": 37, "U": 14}}, {"branches": 12, "range_cm-1": [304, 396], "kinetic_energy_percent": {"O": 95}}, {"branches": 10, "range_cm-1": [412, 659], "kinetic_energy_percent": {"O": 94}}, {"branches": 2, "range_cm-1": [707, 712], "kinetic_energy_percent": {"O": 99}}], "zero_point_energy_meV_per_atom": 50.1, "vibrational_free_energy_meV_per_atom": {"50 K": 50, "100 K": 47, "200 K": 33, "298 K": 10, "600 K": -98, "1000 K": -300}, "vibrational_entropy_J_per_K_mol_atoms": {"50 K": 2.6, "100 K": 8.0, "200 K": 18.2, "298 K": 26.1, "600 K": 41.9, "1000 K": 54.3}, "isochoric_heat_capacity_J_per_K_mol_atoms": {"50 K": 5.0, "100 K": 11.1, "200 K": 18.1, "298 K": 21.1, "600 K": 23.8, "1000 K": 24.5}, "isochoric_specific_heat_at_298_K_J_per_g_K": 0.353, "mean_on_site_force_constant_N_per_m": {"Sr": 118, "U": 666, "O": 141}, "rms_displacement_along_one_axis_at_298_K_Å": null, "rms_displacement_along_one_axis_at_0_K_Å": null, "rms_displacement_by_axis_at_298_K_Å": null}, "structure": {"cell": {"a": 6.007, "b": 6.24, "c": 10.473, "beta": 124.58}, "sites": [["Sr", "2a", 0, 0, 0], ["Sr", "4e", 0.2284, 0.0508, 0.7437], ["U", "2d", 0.5, 0, 0.5], ["O", "4e", 0.1675, 0.1767, 0.4491], ["O", "4e", 0.2499, 0.7265, 0.4239], ["O", "4e", 0.3935, 0.0613, 0.275]], "relaxed_in": "r²SCAN", "starting_structure": "a calculated one from the Materials Project"}, "ground_state": {"method": "r²SCAN", "program": "dft", "energy_above_hull_meV_per_atom": 6, "magnetic_order": "none"}, "notes_on_the_results": {"notes": ["The mode of 13 cm⁻¹ at q = (1/2, 0, 0) is within the calculation's noise of zero, and so might be imaginary.", "The optical frequencies at Γ are without the shift of the longitudinal modes, which takes none above the highest.", "The zone's boundary is listed only where a wave doubles the cell. The softest mode there has 55% of its kinetic energy on Sr and 45% on O. O moves furthest.", "A mode at Γ or on the zone's boundary is too soft, beside the calculation's noise, to be sure of its frequency or that it's real, so the displacements are unsettled and may be far off, and the sums at 50 to 200 K are less sure than the rest.", "The remaining notes are on the crystal's structure and ground state.", "The crystal's relaxation began in space group P2_1 with 20 atoms in the primitive cell, and ended within 0.03 Å of the higher symmetry of space group P2_1/c.", "The crystal lies 6 meV per atom above another structure of this formula, one built by analogy with a form of Ca₃UO₆, in space group R-3."]}, "run_times": {"this_property": ["r²SCAN single point, 148 runs: from 10 s (20 atoms, 96 k-points) to 1.7 min (40 atoms, 48 k-points) on 16 vCPUs, summing to 97 min.", "r²SCAN DFPT permittivity and Born charges with their ground state (20 atoms, 60 k-points, 96-point k-mesh for the field's response in a reduced basis): 2.4 min on 16 vCPUs (AMD EPYC).", "phonopy, phonon spectrum and thermal properties from given force constants (20 atoms): 13 s on 4 vCPUs (Intel Xeon).", "phonopy, phonon density of states from given force constants (20 atoms): 5 s on 4 vCPUs (Intel Xeon).", "phonopy, phonon dispersion from given force constants (20 atoms): 2 s on 4 vCPUs (Intel Xeon).", "Together these used 27 vCPU-hours."]}}